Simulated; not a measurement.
{"series": "Competing phases: rutile TiO₂ with n times 1 Al for Ti and 1 V for Ti, in the lowest arrangement found, stress-free", "what_changes": "the share", "about": "These values are gathered from the members' own records, and the series may have further members that aren't given here. A pair of members is compared in the methods that have both. The methods disagree on it if two put it in opposite orders, each by more than any stated margin, and it's otherwise too close to tell if one is within that margin. Signs are counted likewise. A percentage is null where the mean size is within the margin. Agreement between methods doesn't show that they're right.", "quantities": [{"quantity": "the anatase phase's energy over the rutile one's, in meV per formula unit", "methods_and_checks": [{"for": ["n = 0"], "about": "DFT in VASP at 0 K, in small ordered cells, from structures that the learned potential PET-MAD proposed. Each functional has its own relaxations, but for HSE06, which is on the r²SCAN+rVV10 structures. Of the checks against measurements that bear on such cells, r²SCAN+rVV10 passed none and missed 1, as the members' records say. Every method here puts undoped anatase, brookite and α-PbO₂-type TiO₂ below rutile, though all three are measured to lie above it."}, {"for": ["n = 1 in 16 formula units, Ti₁₄AlVO₃₂", "n = 1 in 8 formula units, Ti₆AlVO₁₆"], "about": "DFT in VASP at 0 K, in small ordered cells, from structures that the learned potential PET-MAD proposed. Each functional has its own relaxations, but for HSE06, which is on the r²SCAN+rVV10 structures. Of the checks against measurements that bear on such cells, r²SCAN+rVV10 passed none and missed 1, as the members' records say. A doped cell is one arrangement in one shape of cell, either of which can decide the sign of a change. Every method here puts undoped anatase, brookite and α-PbO₂-type TiO₂ below rutile, though all three are measured to lie above it."}], "members": [{"member": "n = 0", "r²SCAN+rVV10": -4.3, "PBEsol": -62.8, "LDA": -34.6, "HSE06": -91.3}, {"member": "n = 1 in 16 formula units, Ti₁₄AlVO₃₂", "r²SCAN+rVV10": 18.0, "PBEsol": -37.5, "LDA": -11.7, "HSE06": -64.6}, {"member": "n = 1 in 8 formula units, Ti₆AlVO₁₆", "r²SCAN+rVV10": 31.0, "PBEsol": -21.8, "LDA": -1.8, "HSE06": -43.6}], "agreement": {"margin": 1.5, "all methods": {"on_each_member's_sign": {"agree": 1, "disagree": 2}, "on_each_pair's_order": {"agree": 3, "disagree": 0}}, "PBEsol against r²SCAN+rVV10": {"on_each_member's_sign": {"agree": 1, "disagree": 2}, "on_each_pair's_order": {"agree": 3, "disagree": 0}, "mean_difference": -55.6, "mean_absolute_difference_as_percent_of_the_mean_size": 312.9, "mean_absolute_difference_in_changes_between_members_as_percent_of_their_mean_size": 16.1}, "LDA against r²SCAN+rVV10": {"on_each_member's_sign": {"agree": 1, "disagree": 2}, "on_each_pair's_order": {"agree": 3, "disagree": 0}, "mean_difference": -30.9, "mean_absolute_difference_as_percent_of_the_mean_size": 174.1, "mean_absolute_difference_in_changes_between_members_as_percent_of_their_mean_size": 8.8}, "HSE06 against r²SCAN+rVV10": {"on_each_member's_sign": {"agree": 1, "disagree": 2}, "on_each_pair's_order": {"agree": 3, "disagree": 0}, "mean_difference": -81.4, "mean_absolute_difference_as_percent_of_the_mean_size": 458.2, "mean_absolute_difference_in_changes_between_members_as_percent_of_their_mean_size": 35.1}}}, {"quantity": "the brookite phase's energy over the rutile one's, in meV per formula unit", "methods_and_checks": [{"for": ["n = 0"], "about": "DFT in VASP at 0 K, in small ordered cells, from structures that the learned potential PET-MAD proposed. Each functional has its own relaxations, but for HSE06, which is on the r²SCAN+rVV10 structures. Of the checks against measurements that bear on such cells, r²SCAN+rVV10 passed none and missed 1, as the members' records say. Every method here puts undoped anatase, brookite and α-PbO₂-type TiO₂ below rutile, though all three are measured to lie above it."}, {"for": ["n = 1 in 16 formula units, Ti₁₄AlVO₃₂", "n = 1 in 8 formula units, Ti₆AlVO₁₆"], "about": "DFT in VASP at 0 K, in small ordered cells, from structures that the learned potential PET-MAD proposed. Each functional has its own relaxations, but for HSE06, which is on the r²SCAN+rVV10 structures. Of the checks against measurements that bear on such cells, r²SCAN+rVV10 passed none and missed 1, as the members' records say. A doped cell is one arrangement in one shape of cell, either of which can decide the sign of a change. Every method here puts undoped anatase, brookite and α-PbO₂-type TiO₂ below rutile, though all three are measured to lie above it."}], "members": [{"member": "n = 0", "r²SCAN+rVV10": -15.7, "PBEsol": -41.3, "LDA": -31.4, "HSE06": -40.8}, {"member": "n = 1 in 16 formula units, Ti₁₄AlVO₃₂", "r²SCAN+rVV10": -12.9, "PBEsol": -35.2, "LDA": -26.9, "HSE06": -35.0}, {"member": "n = 1 in 8 formula units, Ti₆AlVO₁₆", "r²SCAN+rVV10": -4.4, "PBEsol": -24.3, "LDA": -22.5, "HSE06": -19.4}], "agreement": {"margin": 1.5, "all methods": {"on_each_member's_sign": {"agree": 3, "disagree": 0}, "on_each_pair's_order": {"agree": 3, "disagree": 0}}, "PBEsol against r²SCAN+rVV10": {"on_each_member's_sign": {"agree": 3, "disagree": 0}, "on_each_pair's_order": {"agree": 3, "disagree": 0}, "mean_difference": -22.6, "mean_absolute_difference_as_percent_of_the_mean_size": 205.5, "mean_absolute_difference_in_changes_between_members_as_percent_of_their_mean_size": 50.4}, "LDA against r²SCAN+rVV10": {"on_each_member's_sign": {"agree": 3, "disagree": 0}, "on_each_pair's_order": {"agree": 3, "disagree": 0}, "mean_difference": -15.9, "mean_absolute_difference_as_percent_of_the_mean_size": 144.8, "mean_absolute_difference_in_changes_between_members_as_percent_of_their_mean_size": 36.3}, "HSE06 against r²SCAN+rVV10": {"on_each_member's_sign": {"agree": 3, "disagree": 0}, "on_each_pair's_order": {"agree": 3, "disagree": 0}, "mean_difference": -20.7, "mean_absolute_difference_as_percent_of_the_mean_size": 188.5, "mean_absolute_difference_in_changes_between_members_as_percent_of_their_mean_size": 89.4}}}, {"quantity": "the α-PbO₂-type phase's energy over the rutile one's, in meV per formula unit", "methods_and_checks": [{"for": ["n = 0"], "about": "DFT in VASP at 0 K, in small ordered cells, from structures that the learned potential PET-MAD proposed. Each functional has its own relaxations, but for HSE06, which is on the r²SCAN+rVV10 structures. Of the checks against measurements that bear on such cells, r²SCAN+rVV10 passed none and missed 1, as the members' records say. Every method here puts undoped anatase, brookite and α-PbO₂-type TiO₂ below rutile, though all three are measured to lie above it."}, {"for": ["n = 1 in 16 formula units, Ti₁₄AlVO₃₂", "n = 1 in 8 formula units, Ti₆AlVO₁₆"], "about": "DFT in VASP at 0 K, in small ordered cells, from structures that the learned potential PET-MAD proposed. Each functional has its own relaxations, but for HSE06, which is on the r²SCAN+rVV10 structures. Of the checks against measurements that bear on such cells, r²SCAN+rVV10 passed none and missed 1, as the members' records say. A doped cell is one arrangement in one shape of cell, either of which can decide the sign of a change. Every method here puts undoped anatase, brookite and α-PbO₂-type TiO₂ below rutile, though all three are measured to lie above it."}], "members": [{"member": "n = 0", "r²SCAN+rVV10": -26.6, "PBEsol": -22.4, "LDA": -28.5, "HSE06": -6.2}, {"member": "n = 1 in 16 formula units, Ti₁₄AlVO₃₂", "r²SCAN+rVV10": -28.1, "PBEsol": -21.9, "LDA": -30.2, "HSE06": -7.8}, {"member": "n = 1 in 8 formula units, Ti₆AlVO₁₆", "r²SCAN+rVV10": -30.5, "PBEsol": -24.3, "LDA": -36.8, "HSE06": -4.1}], "agreement": {"margin": 1.5, "all methods": {"on_each_member's_sign": {"agree": 3, "disagree": 0}, "on_each_pair's_order": {"agree": 0, "disagree": 2, "too_close_to_tell": 1}}, "PBEsol against r²SCAN+rVV10": {"on_each_member's_sign": {"agree": 3, "disagree": 0}, "on_each_pair's_order": {"agree": 2, "disagree": 0, "too_close_to_tell": 1}, "mean_difference": 5.53, "mean_absolute_difference_as_percent_of_the_mean_size": 19.5, "mean_absolute_difference_in_changes_between_members_as_percent_of_their_mean_size": 51.3}, "LDA against r²SCAN+rVV10": {"on_each_member's_sign": {"agree": 3, "disagree": 0}, "on_each_pair's_order": {"agree": 2, "disagree": 0, "too_close_to_tell": 1}, "mean_difference": -3.43, "mean_absolute_difference_as_percent_of_the_mean_size": 12.1, "mean_absolute_difference_in_changes_between_members_as_percent_of_their_mean_size": 112.8}, "HSE06 against r²SCAN+rVV10": {"on_each_member's_sign": {"agree": 3, "disagree": 0}, "on_each_pair's_order": {"agree": 0, "disagree": 2, "too_close_to_tell": 1}, "mean_difference": 22.4, "mean_absolute_difference_as_percent_of_the_mean_size": 78.8, "mean_absolute_difference_in_changes_between_members_as_percent_of_their_mean_size": 156.4}}}]}